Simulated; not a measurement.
{"formula": "Mn2Pd6Cu", "space_group": "Fmmm", "property": "altermagnetism and spin splitting", "method": {"name": "r²SCAN", "program": "dft", "known_error": "Its classing of a given order agreed with a second analysis for all 137 antiferromagnets in our tests, so it is as sure as the calculated order and structure."}, "notes": ["The remaining notes are on the crystal's structure and ground state.", "r²SCAN can give a metal moments that are too large, or that the real one lacks, and can choose the wrong order."], "structure": {"cell": {"a": 3.991, "b": 10.982, "c": 11.864}, "sites": [["Mn", "8i", 0, 0, 0.3369], ["Pd", "8h", 0, 0.3405, 0], ["Pd", "16m", 0, 0.1593, 0.1664], ["Cu", "4a", 0, 0, 0]], "relaxed_in": "r²SCAN", "starting_structure": "a calculated one from the Alexandria database"}, "values": {"is_altermagnet": false, "largest_spin_moment_within_a_sphere_μB": 4.05}, "ground_state": {"method": "r²SCAN", "program": "dft", "energy_above_hull_meV_per_atom": 12, "magnetic_order": "antiferromagnetic"}, "notes_on_the_results": {"notes": ["In the calculated order, spins are opposed in all of the Mn–Mn pairs at 2.87 Å and in all at 3.87 Å. The real crystal's pattern can be another.", "It isn't an altermagnet, since an inversion takes one spin's atoms to the other's, which makes the two spins' bands the same at every k-point. None of the orders that were searched is one.", "The remaining notes are on the crystal's structure and ground state.", "Another structure of this formula, one from Alexandria in space group P4_2/mnm, lies 9 meV per atom below the crystal."]}}